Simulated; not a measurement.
{"formula": "In3AlAs4", "space_group": "P-43m", "property": "a dopant's or impurity's charge states, levels and formation energy", "of": {"defect": "Ce on In's site"}, "series": ["Guests on In's site in In3AlAs4 (P-43m)", "Ce on In's site in different crystals"], "results": {"r²SCAN+rVV10": {"method": {"name": "r²SCAN+rVV10 supercell at one k-point, searched from several starting structures in PBEsol, corrected for its size, and set against HSE06's band edges, with the energies of the states that are stable or nearly so from a larger supercell of 96 atoms at four k-points", "program": "VASP 6.6.1 for the supercells and the alignment of the band edges, and our DFT code for the host's permittivities, gap in HSE06 and competing phases, with our own scripts for the search, the relaxations and the size correction", "known_error": "Levels of a 4f shell weren't checked against measurement. In r²SCAN, Eu's lay 1.1 and 2.9 eV nearer the valence band, in two crystals, than an empirical model of spectra puts them. Formation energies were checked only for 8 interstitial 3d metals in Si, and were 0.43 eV (16%) from measured ones on average, and mostly too low.", "formation_energies": "They are VASP's, all lowered by 0.03 eV, which is our DFT code's difference from it on single points at a charge of 0, each with its own elements. That is because VASP's PAW files here are lighter."}, "values": {"host_band_gap_in_HSE06_eV": 1.04, "stable_charges": [1, 0], "transition_levels": [{"charges": "+1/0", "above_valence_band_eV": 0.06, "below_conduction_band_eV": 0.97}], "formation_energy_with_fermi_level_at_valence_band_top_eV": {"+1": 2.08, "0": 2.15}, "formation_energy_with_fermi_level_in_mid_gap_eV": 2.15, "growth_for_these_energies": {"favours_the_defect": "most", "chemical_potentials_from_elements_at_0_K_eV": {"Ce": -2.75, "In": 0.0}, "in_equilibrium_with": ["the phases into which the crystal would decompose, in its place", "solid InAs from the Materials Project", "solid CeAs from the Materials Project"]}, "unpaired_electrons": {"+1": 0, "0": 1}}, "bader_charges": {"method": "Bader's partition of r²SCAN+rVV10's density in our DFT code, on VASP's structures and spins, in units of e. They are usually much smaller than formal charges.", "by_the_cell's_charge": {"+1": {"guest": 1.67, "atom_that_it_replaces": 0.84, "nearest_neighbours": [{"element": "As", "count": 4, "mean_charge": -1.25, "in_the_perfect_crystal": -1.15}]}, "0": {"guest": 1.65, "atom_that_it_replaces": 0.84, "nearest_neighbours": [{"element": "As", "count": 4, "mean_charge": -1.36, "in_the_perfect_crystal": -1.15}]}}}, "second_code": {"method": "Our DFT code repeated the stable states in r²SCAN+rVV10 as single points on VASP's structures and spins, with its own PAW files and its own energies of the elements. It then searched each for a lower electronic state, with the spin free and the atoms held. The structures, the band edges, any change in a larger supercell and any hydrogen-like estimate are taken from the first calculation, so those aren't checked.", "levels_above_valence_band": {"(+1/0)": {"VASP_eV": 0.06, "dft_eV": 0.02, "difference_as_percent_of_the_gap": -4.4}}, "formation_energy_from_the_elements_in_mid_gap": {"VASP_eV": -0.57, "dft_eV": -0.6, "difference_as_percent": -5.5}, "search_by_charge": {"+1": "It found no state more than 0.05 eV lower.", "0": "It found no state more than 0.05 eV lower."}}, "g0w0": {"method": "Our DFT code ran G₀W₀ from r²SCAN, without spin–orbit coupling, on the host's own cell, with a k-mesh of 3×3×3, and on the defect's closed shells, with the supercell's 48 sites and one k-point. A closed shell's quasiparticle gives the level with the atoms held, and our own code corrects that for the cell's size, taking its charge as a point. VASP's energy of the relaxation that follows is added where an electron leaves, and subtracted where one arrives. A level that takes several electrons at once is the mean of its steps. These levels weren't converged in the cell's size or checked against measurements, and a d or f level can depend strongly on the functional from which G₀W₀ starts.", "host's_gap_eV": 1.07, "levels": {"(+1/0)": {"r²SCAN+rVV10's_level_as_percent_of_HSE06's_gap": 6, "doubt": "Our DFT code warned of this quasiparticle, or it mixes several of r²SCAN's orbitals.", "G₀W₀'s_level_above_its_valence_band_eV": 0.31, "as_percent_of_its_gap": 29, "steps": [{"from_charge": 1, "to_charge": 0, "G₀W₀'s_level_with_the_atoms_held_eV": 0.52, "r²SCAN+rVV10's_relaxation_energy_eV": 0.29, "change_in_a_larger_supercell_eV": 0.07}]}}}}, "HSE06": {"method": {"name": "HSE06 supercell at one k-point, with the atoms relaxed from where r²SCAN+rVV10 left them after a search in PBEsol, and corrected for its size, with r²SCAN+rVV10's changes of energy in a larger supercell of 96 atoms at four k-points", "program": "Our DFT code, after the semilocal runs in VASP 6.6.1, with our own scripts for the search, the relaxations and the size correction", "known_error": "Levels of a 4f shell weren't checked against measurement. In r²SCAN, Eu's lay 1.1 and 2.9 eV nearer the valence band, in two crystals, than an empirical model of spectra puts them."}, "values": {"host_band_gap_eV": 1.04, "stable_charges": [0], "transition_levels": []}}, "DD-RSH-CAM": {"method": {"name": "DD-RSH-CAM supercell at one k-point, with the atoms relaxed from where r²SCAN+rVV10 left them after a search in PBEsol, and corrected for its size, with r²SCAN+rVV10's changes of energy in a larger supercell of 96 atoms at four k-points", "program": "Our DFT code, after the semilocal runs in VASP 6.6.1, with our own scripts for the search, the relaxations and the size correction", "known_error": "Levels of a 4f shell weren't checked against measurement. In r²SCAN, Eu's lay 1.1 and 2.9 eV nearer the valence band, in two crystals, than an empirical model of spectra puts them."}, "values": {"host_band_gap_eV": 1.15, "stable_charges": [0], "transition_levels": []}}}, "agreement": "The functionals r²SCAN+rVV10, HSE06 and DD-RSH-CAM disagree on whether this defect can turn positive (a donor level): in r²SCAN+rVV10 it is stable at a charge of +1 and 0; in HSE06 and DD-RSH-CAM at 0. A level counts here however deep it is, and needn't dope the crystal. No level has a value in two of them. These results aren't independent: the hybrids start from r²SCAN+rVV10's structures and spins, or from each other's, and try no other charge, and r²SCAN+rVV10 takes HSE06's band edges. At a charge of +1 their spins differ, with a net moment of 0 μB in r²SCAN+rVV10, 2 μB in HSE06 and 2 μB in DD-RSH-CAM.", "formation_energy_from_the_elements_in_mid_gap": {"about": "The guest comes from its element at 0 K, and any atom that it replaces returns to its own, so no compound limits their chemical potentials. The Fermi level is in the middle of HSE06's gap, and each method has its own lowest charge there. The elements have r²SCAN's structures and magnetic orders in each method, but for weak moments and moves worth under 0.05 eV, and any change that r²SCAN found in a larger supercell is added in each. Unless it's noted otherwise, the r²SCAN and rev-vdW-DF2 values are VASP's, shifted by our DFT code's difference from it on single points in r²SCAN. The HSE06 value comes from the same code and supercells as its levels, with no dispersion forces. The rev-vdW-DF2 value comes from single points in VASP on r²SCAN's structures and spins, at each charge within 0.5 eV of the lowest in r²SCAN. HSE06's and rev-vdW-DF2's formation energies haven't been checked against measurements. The charge in mid-gap is 0 in r²SCAN+rVV10, 0 in HSE06, +1 in rev-vdW-DF2. HSE06's value rests on elemental Ce, and a hybrid is poorly suited to a metal with partly filled d bands.", "r²SCAN+rVV10": {"program": "VASP, shifted towards our DFT code", "charge": 0, "energy_eV": -0.6}, "HSE06": {"program": "our DFT code", "charge": 0, "energy_eV": -1.5, "by_charge_with_fermi_level_at_valence_band_top_eV": {"0": -1.5}}, "rev-vdW-DF2": {"program": "VASP, shifted towards our DFT code", "charge": 1, "energy_eV": -0.06}, "agreement": {"on_the_sign": "too near zero to tell", "spread_eV": 1.44, "spread_as_percent_of_the_mean_size": 200}}, "explaining_quantities": {"about": "These are for the first supercell, and the charges that came out stable, except those whose energy is only an estimate. Each functional relaxes from the last one's structure, and stops once it's predicted to gain under 8 meV more (16 in r²SCAN, after its first step), so distances may be a few hundredths of an Å off its own minimum, or still the last one's. One k-point can split bonds that should be equal, by as much as 6% for a soft centre in a narrow gap, and so a splitting of that size doesn't show a real distortion. A guest's move off its site may be false too. Orbitals are Kohn–Sham ones at the supercell's one k-point, which misses the band edges, and count from that functional's own valence-band top with no correction for the cell's charge, so they aren't transition levels. The nearest atoms needn't all be bonded.", "host_band_edges_on_r²SCAN+rVV10's_structure_with_the_mean_potentials_aligned": {"r²SCAN+rVV10": {"valence_band_top_eV": 0.0, "conduction_band_bottom_eV": 0.74}, "HSE06": {"valence_band_top_eV": -0.17, "conduction_band_bottom_eV": 0.87}}, "host_static_permittivity_in_r²SCAN_principal_values": [13.6, 13.6, 13.6], "r²SCAN+rVV10": {"moments_and_shares": "within VASP's atomic spheres", "nearest_atoms_of_the_replaced_atom_Å": {"As": [2.62, 2.62, 2.62, 2.63]}, "by_charge": {"+1": {"nearest_atoms_Å": {"As": [2.75, 2.76, 2.76, 3.0]}, "guest_off_its_site_Å": 0.71, "largest_move_of_a_host_atom_Å": 0.34, "the_cell's_moment_μB": 0, "highest_filled_orbital": {"eV": -0.42, "percent_on_the_guest": 21}, "lowest_empty_orbital": {"eV": 0.21, "percent_on_the_guest": 96}}, "0": {"nearest_atoms_Å": {"As": [2.85, 2.85, 2.85, 2.86]}, "guest_off_its_site_Å": 0.1, "largest_move_of_a_host_atom_Å": 0.29, "the_cell's_moment_μB": 1, "moment_on_the_guest_μB": 0.96, "highest_filled_orbital": {"eV": 0.41, "percent_on_the_guest": 98}, "lowest_empty_orbital": {"eV": 1.36, "percent_on_the_guest": 100}}}}, "HSE06": {"moments_and_shares": "Hirshfeld's and Voronoi's, in our DFT code", "nearest_atoms_of_the_replaced_atom_Å": {"As": [2.62, 2.62, 2.62, 2.63]}, "by_charge": {"0": {"nearest_atoms_Å": {"As": [2.82, 2.83, 2.83, 2.84]}, "guest_off_its_site_Å": 0.09, "largest_move_of_a_host_atom_Å": 0.26, "the_cell's_moment_μB": 1, "moment_on_the_guest_μB": 1.02, "highest_filled_orbital": {"eV": -0.43, "percent_on_the_guest": 6}, "lowest_empty_orbital": {"eV": 2.37, "percent_on_the_guest": 10}}}}, "DD-RSH-CAM": {"moments_and_shares": "Hirshfeld's and Voronoi's, in our DFT code", "nearest_atoms_of_the_replaced_atom_Å": {"As": [2.62, 2.62, 2.62, 2.63]}, "by_charge": {"0": {"nearest_atoms_Å": {"As": [2.83, 2.83, 2.83, 2.84]}, "guest_off_its_site_Å": 0.09, "largest_move_of_a_host_atom_Å": 0.26, "the_cell's_moment_μB": 1, "moment_on_the_guest_μB": 1.02, "highest_filled_orbital": {"eV": -0.42, "percent_on_the_guest": 6}, "lowest_empty_orbital": {"eV": 2.39, "percent_on_the_guest": 11}}}}}, "structure": {"host": {"relaxed_in": "r²SCAN+rVV10", "relaxed_by": "our DFT code", "cell": {"a": 5.973}, "sites": [["In", "3c", 0, 0.5, 0.5], ["Al", "1a", 0, 0, 0], ["As", "4e", 0.2392, 0.2392, 0.2392]], "starting_structure": "an ordered model of a disordered alloy, made by putting other elements into a structure from the Materials Project or the Crystallography Open Database and relaxing it with the learned potential PET-OMat"}, "defect_in_r²SCAN+rVV10": {"supercell_vectors_Å": [[-5.973, -5.973, 5.973], [-5.973, 5.973, 5.973], [-5.973, 0.0, -11.945]], "the_16_nearest_atoms_from_the_guest_by_charge_Å": {"+1": [["As", 1.05, -1.25, -2.22], ["As", 1.09, 2.21, 1.22], ["As", -2.06, -1.33, 1.27], ["As", -1.59, 1.77, -1.82], ["In", 2.61, 0.49, 2.59], ["In", 2.6, -2.61, -0.51], ["Al", -0.49, -2.65, 2.64], ["As", 0.97, -1.12, 3.93], ["As", 0.99, -3.95, 1.11], ["In", -3.47, 0.45, 2.59], ["As", 4.08, -1.16, 1.14], ["In", 2.6, 0.43, -3.52], ["In", -3.47, -2.65, -0.51], ["In", 2.64, 3.5, -0.47], ["Al", -0.41, 3.52, 2.65], ["Al", -0.45, -2.66, -3.56]], "0": [["As", -1.5, 1.62, -1.8], ["As", 1.58, 1.65, 1.7], ["As", -1.48, -1.81, 1.64], ["As", 1.49, -1.76, -1.7], ["In", -2.97, 2.94, -0.08], ["In", -2.98, -0.11, 2.96], ["In", 3.05, 2.95, -0.03], ["Al", 0.04, 2.99, 3.02], ["In", 3.04, -0.09, 3.0], ["In", 3.02, -0.11, -3.05], ["In", -2.98, -0.09, -3.1], ["In", -2.97, -3.13, -0.06], ["Al", 0.02, 2.98, -3.12], ["In", 3.01, -3.11, -0.05], ["Al", 0.01, -3.15, 3.02], ["Al", 0.05, -3.14, -3.1]]}}}, "notes": {"on all the methods": ["Charges from +2 to −3 were calculated, in a supercell of 48 atoms whose images lie 10.3 Å apart. There, at one mean-value k-point, away from Γ, VASP relaxed 54 defect structures with PBEsol, and then, with r²SCAN+rVV10, the best at each charge that the defect held. A relaxation stops, often at its first step in the second functional, once it is predicted to gain under 4 meV more in the first or 8 meV in the second (16 after its first step), and that gain is counted. One that runs out of steps may have up to 50 meV left. The size correction (after Kumagai and Oba) uses a static permittivity of 13.6. Of the structures in PBEsol, 16 began from random distortions, at charges of +1 and 0. Where PBEsol left other forms near the best there, the lowest few were relaxed in r²SCAN+rVV10 too. Last, four in PBEsol began from the best structure of a nearby charge. That stage found no clearly lower state that is counted. Since the first supercell's size can decide between close structures, four more of them, at charges of +1 and 0, were relaxed in r²SCAN+rVV10 in a larger one too. No clearly lower state came of that.", "Only the nearest neighbours are listed, so longer bonds may be left out.", "Every value leaves out spin–orbit coupling, which in r²SCAN+rVV10 narrows the host's gap by 0.10 eV (14%).", "The host was relaxed with its symmetry kept. On a coarser k-mesh that both codes took, VASP's gap with the supercell's PAW files differs from our DFT code's in HSE06 by −0.013 eV (−1.3%), and in DD-RSH-CAM by −0.074 eV (−6.4%). The conduction-band bottom is set by our DFT code's gap, so depths below it from VASP's cells would change by as much against VASP's own.", "DD-RSH-CAM's share of exact exchange comes from the electronic permittivity in r²SCAN, and wasn't made self-consistent. Fitted to the screening in the random-phase approximation on r²SCAN's bands, its inverse range is 1.17 Å⁻¹.", "The search can still miss a lower structure. In 91 settled defects of a random sample, twelve further random starting structures at each charge that they held lowered the least energy at some Fermi level by over 0.1 eV in 11, in r²SCAN's first supercell. The median of those falls was 0.4 eV (17% of the gap), and the largest 1.9 eV. Counting unstable charges too, 27 of 424 states fell by over 0.1 eV. This record's values include no such further random structures.", "To scale any error here, 0.1 eV is 9.6% of this crystal's gap in HSE06. The tests and other runs of ours that the methods' notes cite mostly used earlier builds of the programs."], "on r²SCAN+rVV10": ["At a charge of +1, HSE06's search found another spin lower, by up to 0.38 eV. That may not have been run or counted in r²SCAN, so its energy there may be too high, and a level wrong or missing.", "Aligned by the mean electrostatic potential, HSE06's valence-band top lies 0.17 eV below r²SCAN+rVV10's, and its conduction-band bottom 0.13 eV above r²SCAN+rVV10's, whose gap is 0.74 eV with the supercell's settings. Unless it is said below, a deep level stays put while those edges move, so its depth changes by that edge's shift.", "With r²SCAN+rVV10, VASP also relaxed the states that are stable or nearly so in a larger supercell, of 96 atoms whose images lie 14.6 Å apart, and corrected them likewise. That changed their energies by −0.11 eV at +1 and −0.04 eV at 0. In that cell they and the perfect crystal were last relaxed with four k-points in place of one, which by itself changed their energies by up to 0.06 eV. The results include those changes, while the structures are the first cell's. Any other charge takes the change of the nearest one that was repeated. Counting from the valence-band top, the first cell alone gave no level in the gap.", "At a charge of +1, it has 4 As at 2.75 to 3.00 Å, where In had 4 As at 2.63 Å, and lies 0.7 Å off the site. At a charge of 0, with one unpaired electron and 97% of the atoms' spin on one Ce, it has 4 As at 2.85 Å, where In had 4 As at 2.63 Å.", "These energies put the crystal 8 meV per atom above its competing phases of other formulas, which is within the functional's error, so it is taken as level with them, which narrows the chemical potentials' range or fixes them.", "Where Ce has a partly filled d or f shell, its levels are less sure, since r²SCAN misplaces such a shell. Spin–orbit coupling is left out, though it is strong in the f shell of Ce.", "With the Fermi level at the valence-band top, the formation energy is 4.26 eV at a charge of −1, 6.15 eV at −2 and 8.62 eV at −3. By these runs those charges are never stable, and in a larger cell the defect may not keep them.", "The level (+1/0) lies inside r²SCAN's own valence band, and would leave the gap if it moved with that edge to HSE06's. The level (+1/0) lies so near the valence-band top that the charge +1 may not be stable.", "The chemical potentials rest on energies at 0 K in r²SCAN+rVV10, by our DFT code, of the elements, the host and any competing phases, each relaxed within its symmetry and searched for lower magnetic states in small cells. Those phases were picked from lists of known and predicted crystals by earlier calculations and learned potentials' estimates, so one may have been missed. Unmeasured cells that seem to be only the host with a little of the guest weren't counted.", "The formation energy depends only on the difference between the two chemical potentials, and other pairs may give the same."], "on HSE06": ["Our DFT code then relaxed the perfect cell and five of the defect's structures in HSE06, on the same lattice but without dispersion forces. The perfect cell's atoms hardly moved. The valence-band top and the gap of 1.04 eV are HSE06's by our DFT code for the crystal's own cell, whose atoms were relaxed likewise, but on a k-mesh and with its symmetry kept. That hardly changed the gap.", "At each structure's end our DFT code searched for a lower electronic state, with the net spin free. The atoms were held in that search, so it can miss a state that is lower only once they have moved. At a charge of +1 the state that counts is that search's, with two unpaired electrons, and lies 0.38 eV below the state with no net spin from which the search began, which is part of its gain on relaxing.", "With r²SCAN+rVV10, VASP also relaxed the states that are stable or nearly so in a larger supercell, of 96 atoms whose images lie 14.6 Å apart, and corrected them likewise. That changed their energies by −0.11 eV at +1 and −0.04 eV at 0. In that cell they and the perfect crystal were last relaxed with four k-points in place of one, which by itself changed their energies by up to 0.06 eV. HSE06 wasn't run in that cell, and its energies at those charges are given the same changes. Any other charge takes the change of the nearest one that was repeated.", "The defect is neutral at every Fermi level, with no level found in the gap. No positive state was found to be stable in the gap (though the crossing (+1/0) lies only 0.18 eV inside the valence band). No negative state was found to be stable in the gap.", "Counting from the valence-band top, the study from r²SCAN+rVV10's energies, in the same gap, has (+1/0) at 0.06 eV.", "At a charge of 0, with one unpaired electron and 99% of the atoms' spin on one Ce, it has 4 As at 2.83 Å, where In had 4 As at 2.63 Å.", "The defect's own relaxation in HSE06 gained 0.54 eV at +1, 0.01 eV at 0, 0.01 eV at −1, 0.03 eV at −2 and 0.02 eV at −3.", "Where Ce has a partly filled d or f shell, its levels are less sure, since its starting structures and spins come from semilocal functionals, and a hybrid too can misplace such a shell. Spin–orbit coupling is left out, though it is strong in the f shell of Ce."], "on DD-RSH-CAM": ["Our DFT code then relaxed the perfect cell and five of the defect's structures in DD-RSH-CAM, on the same lattice but without dispersion forces. The perfect cell's atoms hardly moved. The valence-band top and the gap of 1.15 eV are DD-RSH-CAM's by our DFT code for the crystal's own cell, whose atoms were relaxed likewise, but on a k-mesh and with its symmetry kept. That hardly changed the gap. DD-RSH-CAM's share of exact exchange falls from 100% at short range to 9% at long range, which is the inverse of the crystal's electronic permittivity, and is half way between at 0.4 Å.", "At each structure's end our DFT code searched for a lower electronic state, with the net spin free. The atoms were held in that search, so it can miss a state that is lower only once they have moved. At a charge of +1 the state that counts is that search's, with two unpaired electrons, and lies 0.49 eV below the state with no net spin from which the search began, which is part of its gain on relaxing.", "With r²SCAN+rVV10, VASP also relaxed the states that are stable or nearly so in a larger supercell, of 96 atoms whose images lie 14.6 Å apart, and corrected them likewise. That changed their energies by −0.11 eV at +1 and −0.04 eV at 0. In that cell they and the perfect crystal were last relaxed with four k-points in place of one, which by itself changed their energies by up to 0.06 eV. DD-RSH-CAM wasn't run in that cell, and its energies at those charges are given the same changes. Any other charge takes the change of the nearest one that was repeated.", "The defect is neutral at every Fermi level, with no level found in the gap. No positive state was found to be stable in the gap (though the crossing (+1/0) lies only 0.14 eV inside the valence band). No negative state was found to be stable in the gap.", "Counting from the valence-band top, the study from r²SCAN+rVV10's energies, in HSE06's gap of 1.0 eV, has (+1/0) at 0.06 eV. That puts (+1/0) 0.97 eV below HSE06's conduction-band bottom.", "At a charge of 0, with one unpaired electron and 99% of the atoms' spin on one Ce, it has 4 As at 2.83 Å, where In had 4 As at 2.63 Å.", "The defect's own relaxation in DD-RSH-CAM gained 0.78 eV at +1, 0.00 eV at 0, 0.02 eV at −1, 0.01 eV at −2 and 0.01 eV at −3.", "Where Ce has a partly filled d or f shell, its levels are less sure, since its starting structures and spins come from semilocal functionals, and a hybrid too can misplace such a shell. Spin–orbit coupling is left out, though it is strong in the f shell of Ce."]}, "run_times": ["HSE06 single point, with a search for lower states, in our DFT code (48 atoms): 138 s on 8 vCPUs (AMD EPYC).", "HSE06 relaxation, with a search for lower states, in our DFT code, 6 runs (48 atoms): 60 to 3,889 s each on 8 vCPUs (AMD EPYC, Intel Xeon).", "HSE06 band edges of the host in our DFT code (8 atoms): 7 s on 16 vCPUs (AMD EPYC).", "HSE06 relaxation of the host's own cell in our DFT code (8 atoms): 22 s on 8 vCPUs (Intel Xeon).", "HSE06 band edges of the host in our DFT code (8 atoms): 18 s on 8 vCPUs (AMD EPYC).", "DD-RSH-CAM single point, with a search for lower states, in our DFT code (48 atoms): 179 s on 8 vCPUs (AMD EPYC).", "DD-RSH-CAM relaxation, with a search for lower states, in our DFT code, 7 runs (48 atoms): 82 to 10,236 s each on 8 vCPUs (AMD EPYC, Intel Xeon).", "DD-RSH-CAM band edges of the host in our DFT code (8 atoms): 8 s on 16 vCPUs (AMD EPYC).", "DD-RSH-CAM relaxation of the host's own cell in our DFT code (8 atoms): 57 s on 8 vCPUs (Intel Xeon).", "DD-RSH-CAM band edges of the host in our DFT code (8 atoms): 63 s on 8 vCPUs (Intel Xeon).", "HSE06 single point of a reference in our DFT code, 2 runs (1 atoms): 15 s each on 8 vCPUs (AMD EPYC).", "r²SCAN+rVV10 single point, with a search for lower states, in our DFT code, 3 runs (48 atoms): 31 to 911 s each on 8 vCPUs (AMD EPYC, Intel Xeon).", "r²SCAN+rVV10 single point of a reference in our DFT code, 2 runs (1 atoms): 3 to 6 s each on 8 vCPUs (AMD EPYC, Intel Xeon).", "G₀W₀ of the host in our DFT code (8 atoms): 101 s on 16 vCPUs (Intel Xeon).", "G₀W₀ of a doped supercell in our DFT code (48 atoms): 77 s on 16 vCPUs (Intel Xeon)."]}